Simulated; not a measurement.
{"formula": "K3HoV2O8", "space_group": "P-3m1", "property": "surface energy and band edges", "of": {"face": "(0 1 -1 1)", "termination": "half a plane of K3O2, with O at 1.43 Å beneath it as cut"}, "method": {"name": "r²SCAN on a slab", "program": "our DFT code"}, "notes": ["The cut leaves half of one plane on each side, and a face that ends in a whole plane can have very different values.", "The cut breaks 29.8 K–O (2.95 to 3.41 Å) and 3.7 Ho–O (2.23 Å) bonds per nm², for the two new faces together.", "The slab is bare and stoichiometric. A learned potential (PET-OMat) chose its cut and starting positions, from which r²SCAN relaxed it, with its middle held.", "The remaining notes are on the crystal's structure and ground state.", "Ho is calculated as trivalent, with its 4f electrons held in the core, so their moment and levels are left out. Its PAW file is pslibrary's, regenerated with an added f projector that was set by agreement with VASP.", "The gap in r²SCAN is usually too narrow, but the 4f levels that are left out, above all Pr's and Tb's, can really lie inside a wide gap, and make the real one narrower still."], "caution": "Some of these results are doubtful; see the notes after them.", "structure": {"cell": {"a": 5.902, "c": 7.51}, "sites": [["K", "1a", 0, 0, 0], ["K", "2d", "1/3", "2/3", 0.3182], ["Ho", "1b", 0, 0, 0.5], ["V", "2d", "1/3", "2/3", 0.7599], ["O", "2d", "1/3", "2/3", 0.9789], ["O", "6i", 0.1746, 0.8254, 0.6779]], "relaxed_in": "r²SCAN", "starting_structure": "a calculated one from the Open Quantum Materials Database", "slab": {"atoms": 140, "thickness_A": 21.1, "surface_cell": {"a": 9.55, "b": 11.8, "gamma": 72.0}}}, "values": {"surface_energy_J_per_m2": null, "ionisation_energy_eV": null, "electron_affinity_eV": null}, "ground_state": {"method": "r²SCAN", "program": "our DFT code", "energy_above_hull_meV_per_atom": 0, "magnetic_order_without_4f_moments": "none"}, "notes_on_the_results": {"notes": ["More than 3.5 Å below the face, neighbouring atoms move 0.6 Å against each other as the slab relaxes, so it may no longer be a piece of this crystal. So its figures are unreliable, and none is given as a value."], "on_the_method": {"known_error": "None applies, since it gives no value."}}, "run_times": {"this_property": ["The learned potential PET-OMat, first guess at the structure, which DFT may not use (14 atoms): 12 s on 4 vCPUs (AMD EPYC).", "The learned potential PET-OMat, screening and relaxations of candidate slabs, 3 runs (at most 128 atoms): from 2.5 min (1 face) to 13 min (12 faces) on 16 vCPUs (AMD EPYC), summing to 20 min.", "Our DFT code, r²SCAN relaxation in a fixed cell, 6 runs (cell with vacuum): from 28 s (56 atoms, 6 k-points, 6 steps) to 4.0 min (140 atoms, 4 k-points, 18 steps) on 16 vCPUs (AMD EPYC), summing to 8.0 min.", "Our DFT code, r²SCAN single point, 7 runs (cell with vacuum): from 15 s (56 atoms, 6 k-points) to 2.3 min (140 atoms, 6 k-points) on 16 vCPUs, summing to 5.3 min.", "Our DFT code, r²SCAN single point, 4 runs: from 10 s (14 atoms, 64 k-points) to 49 s (56 atoms, 3 k-points, cell with vacuum) on 4 vCPUs (AMD EPYC), summing to 1.8 min.", "Our DFT code, r²SCAN single point with band energies, 3 runs (cell with vacuum): from 73 s (84 atoms, 8 k-points, bands at 18 k-points) to 2.9 min (140 atoms, 6 k-points, bands at 14 k-points) on 16 vCPUs (AMD EPYC), summing to 5.5 min.", "Our DFT code, r²SCAN single point with band energies (14 atoms, 36 k-points, bands at 1 k-point): 7 s on 4 vCPUs (AMD EPYC).", "Our DFT code, HSE06 single point with band energies (14 atoms, 36 k-points, bands at 2 k-points): 49 s on 16 vCPUs (AMD EPYC).", "Our DFT code, HSE06 single point, 2 runs (56 atoms, cell with vacuum): 29 min (3 k-points) and 33 min (6 k-points) on 16 vCPUs (AMD EPYC).", "Together these used 27 vCPU-hours.", "These runs were for 3 cuts of its faces together."]}}